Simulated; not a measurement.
{"molecule": "TiCl2(OtBu)", "what": "The cross section and rate for the ionisation of (tert-butoxo)dichlorotitanium by electrons, with its polarisability, in the gas", "formula": "C4H9Cl2OTi", "ligands": {"OtBu": "tert-butoxo"}, "about": "Each species is calculated as one molecule in vacuum, in its lowest form found. Molecules are chosen to fill series, and some have never been made.", "series": ["The ions of MCl2(OtBu), in the gas", "The ions of TiCl2X, in the gas", "The ions of TiClₙ(OtBu), in the gas", "The ions of TiCl₃₋ₙ(OtBu)ₙ, in the gas"], "method": {"structure": "The lowest form found of the neutral, a doublet, from starts that the learned potential OrbMol-v2 proposed. It was relaxed in ωB97X-D3(BJ), in PySCF.", "cross_section": "The binary-encounter-Bethe (BEB) model of Kim and Rudd (Phys. Rev. A 50, 3954), a formula with no fitted constant, on the binding and kinetic energies of Hartree–Fock orbitals from PySCF 2.15.1. Those are in def2-TZVP. The level with the largest share (74%) of the orbital that ωB97X-D3(BJ)'s ion lacks is moved to ωB97M-V's vertical ionisation energy, as is any that lies above that, and the others keep Hartree–Fock's energies, which are often too deep. The rates depend strongly on those levels, so they're rougher than the peak. It's the total over all the ions that a collision gives, but leaves out excitation followed by autoionisation. Orbitals of like energies are listed together. Atoms beyond Ne have that basis uncontracted, and SBKJC core potentials, after Huo and Kim (Chem. Phys. Lett. 319, 576). Ionisation from those cores is left out.", "on_G₀W₀'s_levels": "The same sum, on ωB97X-D3(BJ)'s orbitals in that basis, with their binding energies from PySCF's G₀W₀ (density-fitted, by analytic continuation), and with no level moved. Each estimates a band of the photoelectron spectrum, without spin–orbit coupling, though beyond about 20 eV a real band often breaks up into satellites. Levels that DFT puts deeper than 40 eV only keep DFT's energies, and are marked so. A level's make-up is Löwdin's, in the free atoms' orbitals. Each spin has levels of its own, which only roughly stand for the ion's multiplets.", "dipole_and_polarisability": "ωB97M-V without its VV10 term, in PySCF, with all electrons in x2c-TZVPPall and diffuse functions. The polarisability is the electronic part alone, from the dipole in small static fields."}, "checks_against_measurements": ["On 1 measured peak cross section of a transition metal's compound, BEB on Hartree–Fock's levels is off by 0.30 Å² (2.0%), but that is too few to judge. BEB on G₀W₀'s levels is off by 9.7%.", "The rates, and the cross sections away from the peak, aren't checked.", "On 23 measured first photoelectron bands of transition metals' compounds (mostly closed shells), G₀W₀ is off by a mean of 0.25 eV (2.6%) and at most 0.7 eV, which passes the limit of 5% that was set beforehand. Their deeper levels aren't checked.", "On 16 measured polarisabilities (of hydrides, halides, three metallocenes and OsO4), ωB97M-V is off by a mean of 0.31 Å³ (3.6%), which passes the limit of 6% that was set beforehand, as do its trends. It had no case like this one, so this counts as unchecked."], "vertical_ionisation_energy_eV": {"ωB97M-V": 8.4, "PBE0-D3(BJ)": 8.18, "r²SCAN-D4": 7.83, "B2GP-PLYP-D3(BJ)": 7.91}, "Hartree–Fock_orbitals_[binding_eV,kinetic_eV,electrons]": [[12.0, 33.5, 2], [12.3, 67.9, 1, "moved to the ionisation energy"], [12.5, 27.3, 1], [12.5, 41.7, 1], [12.6, 23.2, 4], [12.6, 32.0, 1], [12.6, 35.9, 3], [13.4, 29.4, 2], [13.9, 26.5, 1], [14.2, 36.9, 4], [14.4, 28.5, 2], [14.5, 49.0, 1], [14.9, 38.4, 1], [15.2, 48.3, 1], [15.6, 30.8, 4], [17.3, 32.7, 4], [17.9, 37.7, 2], [21.3, 46.8, 2], [25.9, 34.9, 4], [28.7, 16.1, 2], [28.9, 17.8, 2], [29.2, 40.5, 2], [36.4, 70.4, 2], [49.8, 66.4, 1], [51.4, 64.9, 2], [53.1, 65.6, 3], [81.3, 37.2, 1], [83.1, 37.3, 1], [306.1, 435.9, 8], [559.6, 794.3, 2]], "BEB_cross_section_Å²": {"10 eV": 0.0951, "12 eV": 0.217, "15 eV": 1.85, "20 eV": 6.44, "30 eV": 13.1, "50 eV": 18.9, "70 eV": 20.4, "100 eV": 20.1, "200 eV": 16.2, "500 eV": 9.6, "1000 eV": 5.85}, "its_peak": {"eV": 78, "Å²": 20.5}, "BEB_rate_coefficient_for_Maxwellian_electrons_m³_per_s": {"kT = 2 eV": {"value": 3e-16, "with_the_methods'_highest_and_lowest_ionisation_energies": [3e-16, 3.5e-16]}, "kT = 3 eV": {"value": 2.9e-15, "with_the_methods'_highest_and_lowest_ionisation_energies": [2.9e-15, 3.1e-15]}, "kT = 5 eV": {"value": 2.2e-14, "with_the_methods'_highest_and_lowest_ionisation_energies": [2.2e-14, 2.3e-14]}, "kT = 10 eV": {"value": 1.3e-13, "with_the_methods'_highest_and_lowest_ionisation_energies": [1.3e-13, 1.3e-13]}}, "on_G₀W₀'s_levels": {"G₀W₀_levels_[binding_eV,kinetic_eV,electrons,make-up]": [[8.6, 89.4, 1, "75% Ti 3d"], [11.0, 37.8, 2, "59% Cl 3p, 24% O 2p"], [11.4, 42.7, 2, "32% O 2p, 30% Cl 3p"], [11.7, 32.3, 4, "64% Cl 3p"], [11.8, 25.9, 2, "84% Cl 3p"], [11.9, 23.2, 2, "92% Cl 3p"], [12.5, 32.8, 2, "62% Cl 3p"], [12.8, 28.0, 1, "84% Cl 3p"], [12.9, 34.0, 1, "76% Cl 3p"], [13.3, 38.0, 4, "43% C 2p, 28% H 1s"], [13.7, 29.3, 2, "57% C 2p, 41% H 1s"], [14.0, 40.5, 2, "44% C 2p, 27% H 1s"], [14.6, 30.7, 4, "53% C 2p, 30% H 1s"], [16.0, 31.9, 4, "59% C 2p, 20% H 1s"], [16.6, 37.8, 2, "53% C 2p"], [19.1, 49.3, 2, "26% O 2p, 21% C 2s"], [23.0, 35.8, 4, "47% C 2s, 31% H 1s"], [24.0, 17.2, 4, "88% Cl 3s"], [25.3, 42.8, 2, "48% C 2s"], [30.8, 69.7, 2, "60% O 2s"], [44.3, 65.1, 2, "99% Ti 3p", "DFT's"], [45.5, 64.7, 4, "98% Ti 3p", "DFT's"], [70.3, 36.8, 2, "98% Ti 3s", "DFT's"], [280.3, 435.5, 8, "99% C 1s", "DFT's"], [523.6, 793.8, 2, "100% O 1s", "DFT's"]], "BEB_cross_section_Å²": {"10 eV": 0.0622, "12 eV": 0.376, "15 eV": 2.94, "20 eV": 8.28, "30 eV": 15.8, "50 eV": 21.9, "70 eV": 23.2, "100 eV": 22.7, "200 eV": 18.1, "500 eV": 10.6, "1000 eV": 6.45}, "its_peak": {"eV": 75, "Å²": 23.3}, "BEB_rate_coefficient_for_Maxwellian_electrons_m³_per_s": {"kT = 2 eV": 4.2e-16, "kT = 3 eV": 4e-15, "kT = 5 eV": 2.9e-14, "kT = 10 eV": 1.6e-13}, "agreement": "Its first level, at 8.61 eV, is 3% above ωB97M-V's vertical ionisation energy. Its peak is 14% above that on Hartree–Fock's levels, and its rate at kT = 3 eV is 37% above theirs."}, "in_ωB97M-V": {"dipole_moment_D": 4.13, "mean_polarisability_Å³": 17.7}, "atoms_in_ωB97X-D3(BJ)_Å": "Ti 0.000 0.000 0.000; Cl -0.756 -1.686 1.243; Cl -1.213 1.811 -0.457; C 3.902 0.209 -0.028; C 2.948 -0.167 -1.161; C 3.036 0.827 -2.318; C 3.180 -1.601 -1.633; O 1.618 -0.099 -0.637; H 3.790 -0.490 0.815; H 4.946 0.171 -0.375; H 3.690 1.228 0.330; H 2.814 1.846 -1.966; H 2.311 0.565 -3.104; H 4.045 0.819 -2.757; H 4.196 -1.712 -2.042; H 2.457 -1.868 -2.419; H 3.061 -2.304 -0.794", "run_times": ["ωB97X-D3(BJ) relaxations of a neutral species, with its vibrations, and its single points in four functionals and with spin–orbit coupling, and its ions at that structure, its Hartree–Fock orbitals and its dipole in small fields, in PySCF (17 atoms): 1,761 s on 8 vCPUs (AMD EPYC).", "ωB97X-D3(BJ) single points of a neutral and its cation, with the neutral's Hartree–Fock orbitals and G0W0 levels, in PySCF (17 atoms): 394 s on 8 vCPUs (Intel Xeon)."]}